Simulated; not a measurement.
{"formula": "Ca2ScCrO6", "space_group": "P2_1/c", "property": "phonon spectrum", "method": {"name": "harmonic phonons by finite displacements in r²SCAN+U", "program": "Our DFT code for the forces and phonopy 4.13 for the interpolation, with our own scripts for the force constants and sums", "known_error": "In our tests of r²SCAN, 11 of 136 crystals with a measured structure had an imaginary mode, and in 7 crystals whose lowest mode was at 20i to 73i cm⁻¹, VASP's lay within 9 cm⁻¹ of it."}, "notes": ["The force constants are from frozen waves at 8 distinct wavevectors, on a superlattice that is at least 10 Å across.", "The zone's boundary is listed only where a wave doubles the cell.", "The dispersion's lines are in the reciprocal axes of the conventional cell, and run from Γ up to the wave that doubles the primitive cell. A point with * is interpolated, which is least sure for the lowest branches, and can make a real mode imaginary. Without the LO–TO splitting, its longitudinal modes may be too low at ζ = 0, and any interpolated point is less sure.", "A negative frequency is an imaginary one.", "Wavevectors q are in the reciprocal axes of the conventional cell.", "The remaining notes are on the crystal's structure and ground state.", "r²SCAN+U can choose the wrong magnetic order, or give one to a crystal that really has none."], "caution": "Some of these results are doubtful; see the notes after them.", "structure": {"cell": {"a": 5.346, "b": 5.494, "c": 9.327, "beta": 124.47}, "sites": [["Ca", "4e", 0.2599, 0.0494, 0.7512], ["Sc", "2a", 0, 0, 0], ["Cr", "2d", 0.5, 0, 0.5], ["O", "4e", 0.1816, 0.0241, 0.262], ["O", "4e", 0.2647, 0.6885, 0.0395], ["O", "4e", 0.3526, 0.216, 0.0448]], "relaxed_in": "r²SCAN+U (U = 1 eV on Cr)", "starting_structure": "a calculated one from the Alexandria database"}, "values": {"has_imaginary_modes": true, "most_imaginary_frequency_cm-1": -101, "most_imaginary_at": "q = (1/2, 0, 0)", "highest_frequency_cm-1": 771, "optical_frequencies_at_gamma_cm-1": [113, 116, 132, 139, 147, 157, 162, 168, 173, 177, 193, 195, 198, 201, 209, 213, 218, 221, 232, 234, 244, 251, 274, 276, 282, 293, 306, 307, 309, 316, 325, 347, 375, 381, 387, 403, 411, 416, 418, 466, 467, 476, 482, 484, 491, 494, 497, 509, 511, 523, 529, 535, 556, 556, 671, 722, 771], "frequencies_at_zone_boundary_cm-1": {"q = (1/2, 0, 0)": [-101, 100, 112, 114, 117, 134, 140, 147, 153, 159, 160, 162, 173, 187, 199, 202, 213, 228, 234, 236, 240, 258, 270, 272, 274, 280, 288, 294, 305, 309, 323, 337, 340, 345, 349, 370, 374, 382, 389, 406, 406, 408, 411, 421, 445, 476, 501, 502, 504, 510, 516, 522, 526, 531, 535, 537, 708, 710, 751, 754], "q = (0, 0, 1/2)": [91, 91, 96, 96, 133, 133, 145, 145, 161, 161, 180, 180, 189, 189, 194, 194, 203, 203, 220, 220, 230, 230, 248, 248, 270, 270, 274, 274, 313, 313, 317, 317, 332, 332, 351, 351, 387, 387, 407, 407, 450, 450, 466, 466, 479, 479, 491, 491, 496, 496, 509, 509, 523, 523, 546, 546, 654, 654, 754, 754], "q = (1/2, 1/2, 1/2)": [92, 92, 115, 115, 133, 133, 134, 134, 155, 155, 162, 162, 175, 175, 188, 188, 189, 189, 234, 234, 239, 239, 264, 264, 273, 273, 298, 298, 311, 311, 313, 313, 333, 333, 373, 373, 378, 378, 414, 414, 453, 453, 474, 474, 475, 475, 494, 494, 501, 501, 524, 524, 528, 528, 571, 571, 675, 675, 724, 724], "q = (1/2, 0, 1/2)": [96, 96, 117, 117, 127, 127, 146, 146, 149, 149, 172, 172, 194, 194, 202, 202, 216, 216, 228, 228, 246, 246, 251, 251, 286, 286, 292, 292, 300, 300, 314, 314, 338, 338, 358, 358, 381, 381, 398, 398, 404, 404, 440, 440, 466, 466, 506, 506, 510, 510, 518, 518, 525, 525, 536, 536, 698, 698, 748, 748], "q = (0, 1/2, 1/2)": [109, 109, 113, 113, 128, 128, 143, 143, 162, 162, 164, 164, 205, 205, 212, 212, 231, 231, 243, 243, 257, 257, 260, 260, 287, 287, 303, 303, 321, 321, 326, 326, 334, 334, 357, 357, 401, 401, 406, 406, 414, 414, 429, 429, 475, 475, 501, 501, 508, 508, 522, 522, 523, 523, 534, 534, 710, 710, 749, 749], "q = (1/2, 1/2, 0)": [112, 112, 117, 117, 126, 126, 142, 142, 148, 148, 161, 161, 171, 171, 186, 186, 217, 217, 235, 235, 250, 250, 258, 258, 294, 294, 298, 298, 309, 309, 312, 312, 345, 345, 358, 358, 399, 399, 413, 413, 421, 421, 434, 434, 467, 467, 499, 499, 516, 516, 528, 528, 532, 532, 562, 562, 705, 705, 714, 714], "q = (0, 1/2, 0)": [114, 114, 116, 116, 132, 132, 145, 145, 158, 158, 173, 173, 185, 185, 209, 209, 213, 213, 235, 235, 245, 245, 258, 258, 285, 285, 292, 292, 313, 313, 332, 332, 340, 340, 369, 369, 381, 381, 405, 405, 426, 426, 447, 447, 486, 486, 493, 493, 510, 510, 519, 519, 528, 528, 532, 532, 696, 696, 744, 744]}, "dispersion_cm-1": {"(ζ, 0, 0)": {"ζ = 0": [0, 0, 0, 113, 116, 132, 139, 147, 157, 162, 168, 173, 177, 193, 195, 198, 201, 209, 213, 218, 221, 232, 234, 244, 251, 274, 276, 282, 293, 306, 307, 309, 316, 325, 347, 375, 381, 387, 403, 411, 416, 418, 466, 467, 476, 482, 484, 491, 494, 497, 509, 511, 523, 529, 535, 556, 556, 671, 722, 771], "ζ = 1/4*": [-56, 86, 107, 119, 128, 132, 135, 149, 152, 159, 168, 171, 188, 190, 202, 203, 214, 217, 220, 221, 235, 238, 245, 254, 268, 283, 286, 296, 298, 301, 305, 325, 325, 348, 354, 361, 373, 374, 396, 397, 407, 431, 444, 448, 455, 459, 484, 500, 504, 506, 514, 520, 525, 528, 540, 540, 608, 698, 752, 767], "ζ = 1/2": [-101, 100, 112, 114, 117, 134, 140, 147, 153, 159, 160, 162, 173, 187, 199, 202, 213, 228, 234, 236, 240, 258, 270, 272, 274, 280, 288, 294, 305, 309, 323, 337, 340, 345, 349, 370, 374, 382, 389, 406, 406, 408, 411, 421, 445, 476, 501, 502, 504, 510, 516, 522, 526, 531, 535, 537, 708, 710, 751, 754]}, "(0, ζ, 0)": {"ζ = 0": [0, 0, 0, 113, 116, 132, 139, 147, 157, 162, 168, 173, 177, 193, 195, 198, 201, 209, 213, 218, 221, 232, 234, 244, 251, 274, 276, 282, 293, 306, 307, 309, 316, 325, 347, 375, 381, 387, 403, 411, 416, 418, 466, 467, 476, 482, 484, 491, 494, 497, 509, 511, 523, 529, 535, 556, 556, 671, 722, 771], "ζ = 1/4*": [70, 74, 101, 117, 126, 145, 146, 148, 159, 165, 167, 178, 189, 190, 193, 202, 205, 212, 212, 226, 233, 238, 245, 265, 266, 275, 296, 297, 306, 315, 317, 319, 332, 354, 365, 365, 379, 388, 407, 407, 416, 421, 427, 462, 470, 477, 488, 491, 503, 508, 509, 522, 523, 533, 544, 545, 581, 686, 748, 768], "ζ = 1/2": [114, 114, 116, 116, 132, 132, 145, 145, 158, 158, 173, 173, 185, 185, 209, 209, 213, 213, 235, 235, 245, 245, 258, 258, 285, 285, 292, 292, 313, 313, 332, 332, 340, 340, 369, 369, 381, 381, 405, 405, 426, 426, 447, 447, 486, 486, 493, 493, 510, 510, 519, 519, 528, 528, 532, 532, 696, 696, 744, 744]}, "(0, 0, ζ)": {"ζ = 0": [0, 0, 0, 113, 116, 132, 139, 147, 157, 162, 168, 173, 177, 193, 195, 198, 201, 209, 213, 218, 221, 232, 234, 244, 251, 274, 276, 282, 293, 306, 307, 309, 316, 325, 347, 375, 381, 387, 403, 411, 416, 418, 466, 467, 476, 482, 484, 491, 494, 497, 509, 511, 523, 529, 535, 556, 556, 671, 722, 771], "ζ = 1/4*": [49, 53, 82, 119, 121, 122, 131, 143, 160, 175, 176, 178, 187, 195, 196, 197, 205, 209, 215, 216, 224, 232, 237, 238, 263, 273, 279, 293, 293, 310, 313, 325, 326, 341, 343, 365, 378, 397, 401, 411, 417, 437, 461, 469, 474, 475, 483, 493, 493, 502, 509, 516, 516, 527, 547, 552, 570, 688, 735, 767], "ζ = 1/2": [91, 91, 96, 96, 133, 133, 145, 145, 161, 161, 180, 180, 189, 189, 194, 194, 203, 203, 220, 220, 230, 230, 248, 248, 270, 270, 274, 274, 313, 313, 317, 317, 332, 332, 351, 351, 387, 387, 407, 407, 450, 450, 466, 466, 479, 479, 491, 491, 496, 496, 509, 509, 523, 523, 546, 546, 654, 654, 754, 754]}}, "density_of_states": {"bin_width_cm-1": 40, "percent_of_modes": [0, 1, 5, 10, 9, 10, 8, 9, 7, 6, 7, 5, 9, 8, 1, 0, 1, 2, 3, 1], "percent_imaginary": 0.1}, "mean_frequency_cm-1": null, "zero_point_energy_meV_per_atom": null, "vibrational_entropy_J_per_K_mol_atoms": null, "isochoric_heat_capacity_J_per_K_mol_atoms": null}, "ground_state": {"method": "r²SCAN+U", "program": "our DFT code", "energy_above_hull_meV_per_atom": 84, "magnetic_order": "ferromagnetic"}, "notes_on_the_results": {"notes": ["With so small a gap the electrons are smeared by 0.15 eV, as a metal's are, which can put some of them across it.", "The band gap in r²SCAN+U is too small for Born charges, so the LO–TO splitting is left out near Γ, and the top of each band of modes may be too low. So may the highest frequency, and any gap between the bands may be too wide or not be real.", "There are imaginary modes at 1 of the 8 wavevectors that were calculated. The lowest calculated mode is 101i cm⁻¹ at q = (1/2, 0, 0). It has 80% of its kinetic energy on O and 14% on Sc. O moves furthest. So the crystal would distort at 0 K, unless zero-point motion prevents it. Heat can make such a structure stable, which harmonic phonons can't show.", "The sums over the modes don't count as values, since they need every mode to be real. With every imaginary mode, which is 0.1% of all, taken as a real one of the same size, the sums over the zone give a mean frequency of 339 cm⁻¹, a zero-point energy of 63.1 meV per atom, and at 298 K an entropy of 19.0 and a heat capacity of 19.6 J/(K·mol of atoms).", "The forces are those of its calculated ferromagnetic order at 0 K.", "The remaining notes are on the crystal's structure and ground state.", "The gap depends on the magnetic order: on the k-points of the final runs in r²SCAN+U, an order with opposed spins at +8.7 meV per Cr has a gap about 0.4 eV wider than the given order's.", "In our tests on oxides of tetravalent or pentavalent Cr, so narrow a gap in r²SCAN with a U was typically a quarter of HSE06's. So it may be several times too narrow, though the only one that we could set against measurement was too wide."]}, "run_times": {"this_property": ["Our DFT code, r²SCAN+U single point, 145 runs (spin-polarised): from 45 s (20 atoms, 192 k-points) to 6.4 min (40 atoms, 96 k-points) on 16 vCPUs, summing to 7.4 h.", "phonopy, phonon spectrum and thermal properties from given force constants (20 atoms): 2 s on 4 vCPUs (AMD EPYC).", "phonopy, phonon density of states from given force constants (20 atoms): 1 s on 4 vCPUs (AMD EPYC).", "phonopy, phonon dispersion from given force constants (20 atoms): 1 s on 4 vCPUs (AMD EPYC).", "Together these used 119 vCPU-hours."]}}